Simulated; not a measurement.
{"formula": "LiRh4In3", "space_group": "I4/mmm", "property": "band gap", "method": {"name": "HSE06, without phonons or spin–orbit coupling", "program": "dft", "known_error": "In our tests HSE06 closed several narrow gaps, of up to 0.3 eV, and an optical one of 0.75 eV. A zero can also be false where the real crystal has a lower symmetry."}, "values": {"band_gap_eV": 0.0, "band_gap_with_spin_orbit_eV": null}, "structure": {"cell": {"a": 4.465, "c": 12.524}, "sites": [["Li", "2a", 0, 0, 0], ["Rh", "8g", 0, 0.5, 0.1235], ["In", "2b", 0, 0, 0.5], ["In", "4e", 0, 0, 0.2447]], "relaxed_in": "r²SCAN", "starting_structure": "a calculated one from the Alexandria database"}, "ground_state": {"method": "r²SCAN", "program": "dft", "energy_above_hull_meV_per_atom": 1, "band_gap_eV": 0.0, "magnetic_order": "none"}, "notes_on_the_results": {"notes": ["HSE06 with spin–orbit coupling wasn't run, since so plain a metal would have no gap with it either."]}, "run_times": {"this_property": ["HSE06 single point with band energies (8 atoms, 147 k-points, bands at 12 k-points): 27 s on 16 vCPUs (Intel Xeon)."]}}